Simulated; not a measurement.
{"formula": "CdSe", "space_group": "P6_3mc", "property": "relaxed structure and ground state", "method": {"name": "PBE", "program": "VASP 6.6.1", "in_general": "The crystal is relaxed with density functional theory in VASP, a plane-wave PAW code, using PBE, a GGA functional, with spin. DFT starts from a learned potential's guess (PET-MAD or PET-OMat) where that lies near the starting structure, and from the starting structure too where the guess goes far. A few collinear magnetic orders are tried wherever a moment survives, and the relaxation keeps the starting symmetry unless such an order lowers it. All this is at 0 K, for perfectly ordered crystals, without zero-point energy, spin–orbit coupling, a Hubbard U or long-range dispersion forces. VASP gives the energies, forces and stresses, and our own optimiser moves the atoms and the cell, with the stress corrected for the finite cutoff."}, "structure": {"cell": {"a": 4.381, "c": 7.147}, "sites": [["Cd", "2b", "1/3", "2/3", 0], ["Se", "2b", "1/3", "2/3", 0.3759]], "relaxed_in": "PBE", "starting_structure": "a measured one from the Crystallography Open Database", "before_relaxation": {"space_group": "P6_3mc", "cell": {"a": 4.299, "c": 7.01}, "sites": [["Cd", "2b", "1/3", "2/3", 0], ["Se", "2b", "1/3", "2/3", 0.3768]]}}, "values": {"volume_Å3_per_atom": 29.69, "density_g_per_cm3": 5.35, "formation_energy_eV_per_atom": -0.631, "band_gap_eV": 0.54, "least_direct_gap_eV": 0.54, "magnetic_order": "none"}, "measured": ["Measured at an unlisted temperature: a = 4.299 Å and c = 7.010 Å (Freeman et al., Acta Crystallographica A, 1977; COD 9016056). The relaxed volume is 5.9% larger. In the measured cell, the relaxed fractional coordinates put every atom within 0.01 Å of its measured place."], "notes_on_the_results": {"notes": ["Relaxed CdSe: space group P6_3mc, 4 atoms in the primitive cell, 29.69 Å³ per atom, 5.35 g/cm³", "Neighbours: Cd has 4 Se (3 at 2.68 and 1 at 2.69 Å) [CdSe₄ tetrahedron]. Se has 4 Cd (3 at 2.68 and 1 at 2.69 Å).", "Formation energy: −0.631 eV per atom, from hcp Cd (space group P6_3/mmc) and trigonal Se (space group P3_121).", "Magnetism: no moments survive from a start with parallel spins.", "Band gap (PBE): 0.54 eV, direct, at Γ."]}, "run_times": {"this_calculation": ["VASP, PBE single point, 3 runs (4 atoms): from 13 s (288 k-points) to 23 s (75 k-points, spin-polarised, light settings) on 16 vCPUs, summing to 49 s.", "The learned potential PET-OMat, finite-difference Hessian to precondition DFT's relaxation (4 atoms): 16 s on 4 vCPUs (AMD EPYC).", "VASP, PBE relaxation (4 atoms, 108 k-points, 2 steps): 23 s on 16 vCPUs (Intel Xeon).", "VASP, PBE single point with band energies (4 atoms, 245 k-points, bands at 98 k-points): 30 s on 16 vCPUs (AMD EPYC).", "Together these used 28 vCPU-minutes."]}}